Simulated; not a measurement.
{"formula": "Sr2Ag4GeSb3", "space_group": "P-4m2", "property": "relaxed structure and formation energy", "method": {"name": "r²SCAN+rVV10", "program": "dft"}, "notes": ["A learned potential took the relaxation's first steps, and DFT finished it. No distortion of lower symmetry was looked for, except any that an order of spins or orbitals brings, so the crystal may be unstable against one.", "The values with spin–orbit coupling rest on a further run, with no atom moved. All the others leave it out.", "The hull is built from a list of measured and predicted phases of these elements, in the same method. Most of those were relaxed by a learned potential and then loosely by DFT, which in a few left the potential's cell as it was.", "In our tests the cohesive energies of 22 transition metals missed by 0.4 eV per atom on average, and a compound carries its elements' errors in proportion.", "The states at the Fermi level are averaged over about 0.1 eV.", "A label such as Ag1 counts that element's sites, in the structure's order.", "Our list of phases has no other structure of this formula, so none was compared."], "structure": {"cell": {"a": 4.548, "c": 11.9}, "sites": [["Sr", "2g", 0, 0.5, 0.2465], ["Ag", "1a", 0, 0, 0], ["Ag", "1b", 0.5, 0.5, 0], ["Ag", "2g", 0, 0.5, 0.6341], ["Ge", "1c", 0.5, 0.5, 0.5], ["Sb", "1d", 0, 0, 0.5], ["Sb", "2g", 0, 0.5, 0.86]], "relaxed_in": "r²SCAN+rVV10", "before_relaxation": {"source": "a calculated one from the Alexandria database", "space_group": "P-4m2", "cell": {"a": 4.585, "c": 12.146}, "sites": [["Sr", "2g", 0, 0.5, 0.2439], ["Ag", "1a", 0, 0, 0], ["Ag", "1b", 0.5, 0.5, 0], ["Ag", "2g", 0, 0.5, 0.6359], ["Ge", "1c", 0.5, 0.5, 0.5], ["Sb", "1d", 0, 0, 0.5], ["Sb", "2g", 0, 0.5, 0.8603]]}}, "values": {"formation_energy_eV_per_atom": -0.457, "energy_above_hull_meV_per_atom": 65, "cohesive_energy_eV_per_atom": 3.36, "band_gap_eV": 0.0, "states_at_fermi_level_per_eV_per_atom": 0.24, "unenhanced_sommerfeld_coefficient_mJ_per_K2_per_mol_of_atoms": 0.57, "density_g_per_cm3": 7.05, "volume_Å3_per_atom": 24.61, "magnetic_order": "none", "formation_energy_with_spin_orbit_eV_per_atom": -0.458, "band_gap_with_spin_orbit_eV": 0.0, "states_at_fermi_level_with_spin_orbit_per_eV_per_atom": 0.24, "dimensions_of_bonding": 3, "is_polar": false, "nearest_neighbours_Å": {"Ag–Sb": 2.69, "Ag–Ge": 2.78, "Sr–Sb": 3.46}, "neighbours": {"Sr": "6 Sb (4 at 3.46 and 2 at 3.78 Å), 8 Ag (4 at 3.52 and 4 at 3.71 Å) and 2 Ge at 3.78 Å", "Ag1 and Ag2": "4 Sb at 2.82 Å, 4 Ag at 3.22 Å and 4 Sr at 3.71 Å", "Ag3": "3 Sb (1 at 2.69 and 2 at 2.78 Å), 2 Ge at 2.78 Å and 4 Sr at 3.52 Å", "Ge": "4 Ag at 2.78 Å, 4 Sb at 3.22 Å and 4 Sr at 3.78 Å [distorted cuboctahedron]", "Sb1": "4 Ag at 2.78 Å, 4 Ge at 3.22 Å and 4 Sr at 3.78 Å [distorted cuboctahedron]", "Sb2": "5 Ag (1 at 2.69 and 4 at 2.82 Å) and 4 Sr at 3.46 Å"}, "lowest_mixture_of_other_formulas": [{"formula": "SrAgSb", "space_group": "P6_3/mmc", "share_of_atoms": 0.6, "formation_energy_eV_per_atom": -0.87, "structure_is_by_analogy": true}, {"formula": "Ag", "share_of_atoms": 0.2}, {"formula": "Ge", "share_of_atoms": 0.1}, {"formula": "Sb", "share_of_atoms": 0.1}], "energy_above_that_mixture_meV_per_atom": 65}, "notes_on_the_results": {"notes": ["The formation energy is relative to fcc Sr (ferromagnetic in r²SCAN+rVV10, unlike the real metal; the moments lower that metal by about 8 meV per Sr atom), fcc Ag, diamond Ge and rhombohedral Sb.", "No lower state came from starting with parallel spins."], "on_the_method": {"known_error": "On compounds with a large volume per atom in our tests, it missed measured formation enthalpies by 0.06 eV per atom and volumes by 1.7% on average. Its competing phases and elements may have used any of our builds. Put on one zero, their energies agreed within 0.13 meV per atom in nine of ten, but about one magnetic run in fifty ended in another state."}}, "run_times": {"relaxation_and_ground_state": ["The learned potential PET-MAD, first guess at the structure, which DFT may not use (10 atoms): 15 s on 4 vCPUs (AMD EPYC).", "r²SCAN+rVV10 single point, 5 runs (10 atoms): from 11 s (128 k-points, light settings) to 29 s (384 k-points) on 4 vCPUs (AMD EPYC), summing to 1.7 min.", "r²SCAN+rVV10 relaxation (10 atoms, 144 k-points, 5 steps): 12 s on 16 vCPUs (AMD EPYC).", "r²SCAN+rVV10 single point with band energies (10 atoms, 196 k-points, bands at 93 k-points): 16 s on 16 vCPUs (AMD EPYC).", "r²SCAN+rVV10 single point with density of states (10 atoms, 147 k-points, 1,176-point k-mesh for the density of states): 16 s on 16 vCPUs (AMD EPYC).", "r²SCAN+rVV10+SOC single point with density of states (10 atoms, 147 k-points, 1,176-point k-mesh for the density of states): 49 s on 16 vCPUs (AMD EPYC).", "Together these used 33 vCPU-minutes."]}}